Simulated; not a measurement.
{"formula": "SrSi2O5", "space_group": "Cmce", "property": "elastic stiffness", "method": {"name": "r²SCAN, from the stresses under strains of about 1% with the atoms relaxed, at 0 K", "program": "dft", "known_error": "In our tests of r²SCAN on semiconductors and insulators without moments, the bulk modulus was typically 6% from the measured one (167 crystals), and the shear modulus 4%, mostly too high (57)."}, "notes": ["The constants are the independent ones, in Voigt's notation, with x along a and y in the plane of a and b.", "The first three moduli are a polycrystal's, as Hill's means of Reuss's and Voigt's bounds, and they give the sound speeds and the Debye temperature. The hydrostatic bulk modulus is a single crystal's, in the limit of zero pressure. The minimum conductivity is Cahill's estimate of what vibrations alone would carry in the same solid fully disordered, at high temperature, and isn't the crystal's.", "An elastically stable crystal can still have unstable vibrations.", "The remaining notes are on the crystal's structure and ground state.", "The gap in r²SCAN is typically 20 to 30% too narrow, by our tests."], "caution": "The crystal's structure or ground state is in some doubt; see the notes after the results.", "values": {"bulk_modulus_GPa": 138, "shear_modulus_GPa": 82.5, "young_modulus_GPa": 206, "poisson_ratio": 0.25, "elastically_stable": true, "elastic_constants_GPa": {"C11": 416, "C12": 103, "C13": 39.0, "C22": 360, "C23": 39.7, "C33": 195, "C44": 45.6, "C55": 50.7, "C66": 99.9}, "density_g_per_cm3": 4.53, "hydrostatic_bulk_modulus_GPa": 128, "bulk_modulus_bounds_GPa": [128, 148], "shear_modulus_bounds_GPa": [73.2, 91.9], "universal_anisotropy_index": 1.4, "bulk_over_shear_modulus": 1.67, "young_moduli_along_x_y_z_GPa": [383, 330, 188], "linear_compressibilities_along_x_y_z_per_TPa": [1.53, 1.85, 4.45], "longitudinal_sound_speed_km_per_s": 7.4, "transverse_sound_speed_km_per_s": 4.27, "mean_sound_speed_km_per_s": 4.74, "debye_temperature_K": 649, "minimum_lattice_thermal_conductivity_W_per_m_K": 1.9}, "structure": {"cell": {"a": 5.242, "b": 9.291, "c": 13.469}, "sites": [["Sr", "8f", 0, 0.1592, 0.0836], ["Si", "8f", 0, 0.0079, 0.6381], ["Si", "8f", 0, 0.1763, 0.8172], ["O", "8e", 0.25, 0.2516, 0.25], ["O", "8f", 0, 0.0143, 0.757], ["O", "8f", 0, 0.1627, 0.3977], ["O", "16g", 0.2455, 0.0923, 0.9065]], "relaxed_in": "r²SCAN", "starting_structure": "a measured one from the Crystallography Open Database"}, "ground_state": {"method": "r²SCAN", "program": "dft", "energy_above_hull_meV_per_atom": 117, "magnetic_order": "none"}, "notes_on_the_results": {"notes": ["The remaining notes are on the crystal's structure and ground state.", "Learned potentials relaxed some other structures of this formula and put them higher, and DFT didn't calculate them, so one may still be lower."]}, "run_times": {"this_property": ["r²SCAN relaxation in a fixed cell for the elastic constants, 7 runs (32 atoms, 72 k-points): from 29 s (5 steps) to 2.0 min (9 steps) on 16 vCPUs, summing to 9.7 min."]}}